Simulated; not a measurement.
{"formula": "NiMnSe2", "space_group": "P-3m1", "property": "surface energy and band edges", "of": {"face": "(1 0 -1 0)", "termination": "Se, with NiMn at 1.08 Å beneath it as cut"}, "method": {"name": "r²SCAN on a slab, with HSE06 for the band edges that are marked so", "program": "dft", "known_error": "Magnets with a gap are untested, and on ten faces of other crystals ionisation energies were on average 0.8 eV too low in r²SCAN and 0.4 eV off in HSE06, and up to 1.7 and 1.1 too low."}, "notes": ["The slab was started in the crystal's magnetic order, and no other was tried at the face.", "The moments are sizes, for each element's outermost atoms, however deep those lie. Each is within a sphere whose radius is about 0.4 of its atom's shortest bond, so a change in that bond at the face changes the value by that alone.", "The cut breaks 9.1 Mn–Se (2.67 Å) and 9.1 Ni–Se (2.56 Å) bonds per nm², for the two new faces together.", "The slab's atoms weren't shaken in DFT, so any distortion that orders the orbitals at the face may have been missed. In our tests with a U on six faces whose ions have a choice of orbitals, shaking lowered two surface energies, by 12 and 23%.", "The slab is bare and stoichiometric. A learned potential (PET-OMat) chose its cut and starting positions, from which r²SCAN relaxed it, with its middle held. A reconstruction may have been missed.", "The remaining notes are on the crystal's structure and ground state.", "r²SCAN's large moments can open a gap in a chalcogenide or pnictide of Fe, Co or Ni that is really a metal, as FeSe is, though a real gap may also be over twice as wide.", "r²SCAN can choose the wrong magnetic order, or give one to a crystal that really has none."], "structure": {"cell": {"a": 3.727, "c": 5.924}, "sites": [["Ni", "1a", 0, 0, 0], ["Mn", "1b", 0, 0, 0.5], ["Se", "2d", "1/3", "2/3", 0.2335]], "relaxed_in": "r²SCAN", "starting_structure": "a calculated one from the Alexandria database", "slab": {"atoms": 28, "thickness_A": 22.6, "surface_cell": {"a": 3.73, "b": 5.92, "gamma": 90.0}}}, "values": {"surface_energy_J_per_m2": 0.63, "ionisation_energy_eV": 5.42, "electron_affinity_eV": 5.2, "ionisation_energy_hse06_eV": 5.87, "electron_affinity_hse06_eV": 4.56, "gap_at_face_eV": 0.21, "tensile_surface_stress_averaged_over_directions_N_per_m": 1.3, "outer_atoms_move_out_from_slab_middle_A": {"Se": -0.02}, "moment_within_spheres_of_topmost_atoms_μB": {"Ni": 1.2, "Mn": 4.22}, "their_moment_within_spheres_in_the_crystal_μB": {"Ni": 1.22, "Mn": 4.23}}, "ground_state": {"method": "r²SCAN", "program": "dft", "energy_above_hull_meV_per_atom": 12, "magnetic_order": "ferrimagnetic"}, "run_times": {"this_property": ["The learned potential PET-OMat, first guess at the structure, which DFT may not use (4 atoms): 9 s on 4 vCPUs (AMD EPYC).", "The learned potential PET-OMat, screening and relaxations of candidate slabs, 3 runs (at most 96 atoms): from 27 s (1 face) to 3.3 min (12 faces) on 16 vCPUs (AMD EPYC), summing to 4.2 min.", "r²SCAN single point, 11 runs (spin-polarised): from 30 s (24 atoms, 18 k-points, cell with vacuum) to 9.4 min (32 atoms, 120 k-points, cell with vacuum) on 16 vCPUs, summing to 25 min.", "r²SCAN single point, 5 runs (spin-polarised): from 28 s (4 atoms, 440 k-points) to 2.9 min (4 atoms, 2,760 k-points) on 4 vCPUs (Intel Xeon), summing to 5.7 min.", "r²SCAN relaxation in a fixed cell, 7 runs (spin-polarised, cell with vacuum): from 18 s (28 atoms, 24 k-points, 2 steps) to 3.1 min (36 atoms, 50 k-points, 4 steps) on 16 vCPUs, summing to 9.3 min.", "r²SCAN single point with band energies, 2 runs (spin-polarised, cell with vacuum): 37 s (28 atoms, 40 k-points, bands at 33 k-points) and 7.5 min (64 atoms, 20 k-points, bands at 20 k-points) on 16 vCPUs.", "r²SCAN single point with band energies, 2 runs (4 atoms, bands at 1 k-point, spin-polarised): 9 s (144 k-points) and 11 s (288 k-points) on 4 vCPUs (Intel Xeon).", "HSE06 single point with band energies (4 atoms, 144 k-points, bands at 6 k-points, spin-polarised): 14 s on 16 vCPUs (AMD EPYC).", "HSE06 single point, 3 runs (spin-polarised, cell with vacuum): from 4.0 min (20 atoms, 15 k-points) to 40 min (48 atoms, 9 k-points) on 16 vCPUs (Intel Xeon), summing to 53 min.", "Together these used 27 vCPU-hours.", "These runs were for 4 cuts of its faces together."]}}